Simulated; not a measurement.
{"formula": "BaCaGa2Si2", "space_group": "P6_3/mmc", "property": "plasma frequency and Fermi velocity", "method": {"name": "r²SCAN", "program": "The DFT code and BoltzTraP2 26.3.1", "known_error": "In our tests on 28 metals, its plasma frequencies missed the measured ones by 13% in the median and were mostly too high, most of all in the magnets Fe and FeSn, at 1.7 and 2.6 times the measured."}, "notes": ["BoltzTraP2 interpolated the bands from 2904 irreducible k-points. The sums over the Fermi surface are at 300 K, without spin–orbit coupling. The plasma frequency is Drude's, unscreened. All electrons are taken to have one mean free path λ, which isn't calculated. Correlations that make electrons heavier are left out."], "structure": {"cell": {"a": 4.158, "c": 19.304}, "sites": [["Ba", "2b", 0, 0, 0.25], ["Ca", "2a", 0, 0, 0], ["Ga", "4f", "1/3", "2/3", 0.1216], ["Si", "4f", "1/3", "2/3", 0.6089]], "relaxed_in": "r²SCAN", "starting_structure": "a calculated one from the Open Quantum Materials Database"}, "values": {"plasma_frequency_eV": 3.59, "rms_fermi_velocity_1e5_m_per_s": 5.7, "resistivity_times_mean_free_path_1e-16_ohm_m2": 22.0, "lowest_plasma_frequency_eV": 2.97, "highest_plasma_frequency_eV": 3.87, "resistivity_times_mean_free_path_along_best_axis_1e-16_ohm_m2": 18.8, "resistivity_times_mean_free_path_along_worst_axis_1e-16_ohm_m2": 34.0}, "ground_state": {"method": "r²SCAN", "program": "dft", "energy_above_hull_meV_per_atom": 5, "magnetic_order": "none"}, "notes_on_the_results": {"notes": ["The plasma frequency is 3.87 eV in the ab plane and 2.97 along c, with a root mean square of 3.59. On their own k-mesh, these sums have 0.37 states per eV and atom at the Fermi level.", "The resistivity times λ is 18.8 × 10⁻¹⁶ Ω m² in the ab plane and 34.0 along c, with a harmonic mean of 22.0."]}, "run_times": {"this_property": ["r²SCAN single point with band energies (12 atoms, 200 k-points, bands at 32 k-points): 19 s on 4 vCPUs (Intel Xeon).", "r²SCAN single point with band energies, 11 runs (12 atoms, 200 k-points): from 5 s (bands at 156 k-points) to 88 s (bands at 1,452 k-points) on 16 vCPUs, summing to 5.1 min.", "BoltzTraP2, band interpolation and Boltzmann transport, 6 runs (12 atoms): from 3 s (5 bands, 32 irreducible k-points) to 78 s (6 bands, 2,904 irreducible k-points) on 4 vCPUs (Intel Xeon), summing to 1.8 min.", "Together these used 90 vCPU-minutes."]}}